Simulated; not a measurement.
{"formula": "Ag2BeSnS4", "space_group": "I-4", "property": "orbital make-up of the electronic states", "method": {"name": "r²SCAN, with Löwdin's projections of the states", "program": "our DFT code", "known_error": "In our tests on 61 crystals, our DFT code and VASP agreed within 0.05 eV on a centre and 1 point on a share nine times in ten, but another choice of orbitals often changes a share by 10 to 60% of itself, and typically moves a centre by 0.1 eV, or by 0.3 for an early metal's d and 0.7 for a metal's p."}, "notes": ["Our DFT code projects the states on free atoms' orbitals, made orthogonal by Löwdin's method, and our own script averages over energy, so counts and shares are approximate.", "A shell's centre is the mean energy of the middle 80% of its filled states, over all its element's atoms, and its marks are the means around their 10% and 90% points. Its count includes its share of the bonds, so a formally empty shell has one too.", "Energies are from the valence-band top, and states are counted down to −12 eV, or −17 for Sn 5s, Sn 5p and S 3p. A shell may have gaps between its marks, so its centre is a mean and needn't be a level. Weight in a distant band can pull a mark far out, and the centre too.", "The shares of the highest filled and the lowest empty state are means over any states that are degenerate with them. Those within 0.3 eV can differ, since a flatter band nearby can outweigh that state.", "These states are calculated without spin–orbit coupling, which would split Sn 5p.", "The remaining notes are on the crystal's structure and ground state.", "r²SCAN puts Cu's and Ag's filled d levels too high, so such a compound's gap is typically 0.6 to 1.1 eV too narrow, and can close."], "caution": "Some of these results are doubtful; see the notes after them.", "structure": {"cell": {"a": 5.734, "c": 10.321}, "sites": [["Ag", "2a", 0, 0, 0], ["Ag", "2c", 0, 0.5, 0.25], ["Be", "2b", 0, 0, 0.5], ["Sn", "2d", 0, 0.5, 0.75], ["S", "8g", 0.2079, 0.2273, 0.6133]], "relaxed_in": "r²SCAN", "starting_structure": "a calculated one from the Alexandria database"}, "values": {"filled_shells": {"Ag 4d": {"electrons_per_atom": 9.8, "centre_eV": -2.88, "lower_mark_eV": -4.2, "upper_mark_eV": -1.1}, "Sn 5s": {"electrons_per_atom": 1.2, "centre_eV": -8.51, "lower_mark_eV": -13.8, "upper_mark_eV": -5.2}, "Sn 5p": {"electrons_per_atom": 1.9, "centre_eV": null, "lower_mark_eV": null, "upper_mark_eV": -1.9}, "S 3p": {"electrons_per_atom": 4.7, "centre_eV": -3.05, "lower_mark_eV": -5.5, "upper_mark_eV": -0.6}}, "shares_within_0.3_eV_of_the_valence_band_top_percent": {"S 3p": 64, "Ag 4d": 30, "Sn 5p": 1, "the rest": 4}, "shares_within_0.3_eV_of_the_conduction_band_bottom_percent": {"S 3p": 29, "Sn 5s": 21, "Ag 4d": 2, "the rest": 49}, "shares_of_the_highest_filled_state_percent": {"S 3p": 69, "Ag 4d": 28, "the rest": 3}, "shares_of_the_lowest_empty_state_percent": {"S 3p": 21, "Sn 5s": 21, "Ag 4d": 1, "the rest": 57}}, "ground_state": {"method": "r²SCAN", "program": "our DFT code", "energy_above_hull_meV_per_atom": 2, "magnetic_order": "none"}, "notes_on_the_results": {"notes": ["Part of Sn 5p lies far down, among the s bands, which pull its lower mark down to −13.0 eV, and can pull its centre too, which comes out at −5.78 eV, so neither is given as a value.", "The rest of the states lies in shells that aren't named, such as most elements' outer s, or in no orbital, as between the atoms. At the conduction-band bottom it is so large that the named shells are a poor description. Most metals' empty p shells aren't projected on, so their neighbours' counts and shares take in part of that weight."]}, "run_times": {"this_property": ["Our DFT code, r²SCAN single point with density of states (8 atoms, 5×5×5 k-mesh, 11×11×11 k-mesh for the density of states): 25 s on 16 vCPUs (AMD EPYC)."]}}